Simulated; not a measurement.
{"formula": "Bi2Mg4O9", "space_group": "P-3c1", "property": "refractive index and optical absorption", "method": {"name": "r²SCAN by independent particles, moved to HSE06's gap, without excitons, local fields, phonons or spin–orbit coupling", "program": "dft", "known_error": "In our tests on 54 crystals with direct gaps over 1.2 eV, it missed the refractive index measured below the gap by 3% on average, while Abbe numbers were about a quarter too high, and absorption near the edge was often only half the measured."}, "notes": ["If p, d or f levels of Bi form a band edge, spin–orbit coupling mixes them, which can brighten a weak or forbidden transition, though not one that parity forbids.", "The onsets share the error of HSE06's gap. In our tests on 150 semiconductors to which it gave 1 to 4 eV, HSE06 missed the measured gap by 0.3 eV on average, and was up to about 1 eV too narrow in ionic ones.", "The remaining notes are on the crystal's structure and ground state.", "The gap in r²SCAN is typically 20 to 30% too narrow, by our tests."], "structure": {"cell": {"a": 5.287, "c": 14.23}, "sites": [["Bi", "4c", 0, 0, 0.1406], ["Mg", "4d", "1/3", "2/3", 0.0166], ["Mg", "4d", "1/3", "2/3", 0.3124], ["O", "6f", 0.2966, 0, 0.25], ["O", "12g", 0.0298, 0.3704, 0.9163]], "relaxed_in": "r²SCAN", "starting_structure": "a calculated one from the Alexandria database"}, "values": {"refractive_index_at_long_wavelengths": 2.06, "electronic_permittivity": 4.26, "refractive_index_at_589_nm": 2.17, "refractive_index_at_589_nm_by_polarisation": {"across c": 2.2, "along c": 2.11}, "birefringence_at_long_wavelengths": 0.086, "birefringence_at_589_nm": 0.099, "abbe_number": 11, "onset_of_direct_absorption_at_1_per_μm_eV": 2.89, "onset_above_band_gap_eV": 0.04, "onset_of_direct_absorption_at_10_per_μm_eV": 3.38, "direct_absorption_at_589_nm_per_μm": 0, "efficiency_of_an_ideal_solar_cell_0.5_μm_thick_by_direct_absorption_percent": 5.9}, "ground_state": {"method": "r²SCAN", "program": "dft", "energy_above_hull_meV_per_atom": 0, "magnetic_order": "none"}, "notes_on_the_results": {"notes": ["Every transition is moved up by 0.95 eV, which makes the least direct gap 2.85 eV, as in HSE06. That is also its band gap.", "The transition across r²SCAN's least direct gap, at Γ, is weak: its Kane energy 2|p|²/m is 0.03 eV, as a mean over polarisations (0.05 across c and 0.00 along c). That is summed over the 2 transitions within about 0.03 eV of the lowest. The first transition at that point whose mean Kane energy is 1 eV or more lies 0.05 eV higher.", "The polarisations' onsets lie close together: their spread, from where one reaches 1 per μm to where all do, is 0.04 eV.", "Up to 10 eV, the mean ε₂, smoothed, has peaks of 3.9 at 4.9 eV, 1.9 at 7.0 eV and 3.9 at 8.3 eV.", "Sunlight (AM1.5G) offers 2.7 mA/cm² above the band gap of 2.85 eV, of which a film 500 nm thick on a mirror, with no reflection at its front, absorbs 2.5. With only the radiative loss of a perfect absorber with that gap, a film's efficiency would be 5.9%."]}, "run_times": {"this_property": ["HSE06 single point with band energies (30 atoms, 36 k-points, bands at 1 k-point): 44 s on 16 vCPUs (AMD EPYC).", "r²SCAN single point with independent-particle optics, 2 runs (30 atoms, 54 k-points): 20 s (1 k-point for the optics, 41 empty bands) and 17 min (80 empty bands) on 4 vCPUs (AMD EPYC).", "Together these used 81 vCPU-minutes."]}}